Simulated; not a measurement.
{"property": "adsorption energy", "adsorbate": "Hhfac", "adsorbate_name": "hexafluoroacetylacetone (enol)", "adsorbate_formula": "C5H2F6O2", "surface": "TiN(111), with a full layer of O in the places of the next N, and H on one O in three", "series": ["Adsorption of the β-diketones on TiN(111), with a full layer of O in the places of the next N, and H on one O in three, changing the end groups", "Adsorption of Hhfac on the metals, nitrides and oxides that meet in selective deposition, changing the surface", "Adsorption of Hhfac on TiN(111), changing how the surface is ended"], "definition": "The energy of the slab with one adsorbate, less those of the relaxed clean slab and the free adsorbate, so that a negative one means binding. It has no zero-point, thermal or spin–orbit term.", "method": "Plane-wave PAW DFT, with a dipole correction and Gaussian smearing of 0.2 eV, extrapolated to none. r²SCAN+rVV10 relaxed the slabs at a cutoff of 570 eV with a shifted 2×2 mesh, and their energies are single points with a shifted 3×3 mesh. rev-vdW-DF2 and vdW-DF2 each relaxed the lowest structure and its references again, with no search of its own (so a looser form may be lower in it) and with the slab scaled to its own lattice, at 510 eV (570 for vdW-DF2). The free adsorbate is in a box, at Γ with 0.01 eV of smearing, relaxed from a conformer that the learned potential OrbMol chose. The DFT code's cutoffs are the middle of a smooth edge, and its single points have its search for lower electronic states. The slab's runs have no spin.", "slab": "The slab was cut from the bulk crystal, with 7 atomic layers, of which 4 are Ti. The lowest 3 are held at the bulk's places. A held layer of O covers its back. Its cell has 48 Ti, 36 N, 24 O and 4 H, and one adsorbate on one side, which is 1.08 per nm².", "search": "The learned potential PET-MAD with D3 and another learned potential proposed poses from 240 starts and 48 further moves. DFT took a few steps in 10 trials, and went on to relax 3. The search was for the whole molecule, and didn't look for its reactions, whose products may lie much lower. Starts were put in contact, so a barrier may lie between the gas and a structure here.", "known_errors": "This sort of face wasn't checked against measurements. On others r²SCAN+rVV10 mostly bound small adsorbates too strongly, with mean errors of 23% for atoms, radicals and CO on bare metals, 31% for other molecules there and 41% on bare conducting compounds. Against the RPA on its own structures, on Cu, Ru, Mo and TiN, r²SCAN+rVV10 bound molecules more strongly by 0.42 eV on average (44%, in 38 cases), and atoms and radicals by 0.45 eV (12%, in 17). rev-vdW-DF2 did so by 21% and 13%. In 70 random cases, two searches that were at least as thorough as this one differed by over 0.05 eV in five (by up to 1.2 eV, or about 50%), and in a sixth only one of them found a minimum with the molecule whole. So a lower structure is missed in a few per cent or more. In 25 cases, 1.3 to 2 times the area moved the energy by 0.02 eV on average (1%), and 0.19 at most. On ten metallic faces two more held layers moved CO's and O's energies by 0.06 eV on average (2%), and by 0.13 at most.", "notes": ["The full, ordered layer is an idealised ending."], "adsorption_energy_eV": {"r²SCAN+rVV10": -1.33, "rev-vdW-DF2": -0.88, "vdW-DF2": -1.55}, "agreement": "The 3 functionals agree on the sign. They span 0.67 eV, or 50% of r²SCAN+rVV10's value.", "in_r²SCAN+rVV10": {"geometry": {"about": "A bond here is a distance within 0.4 Å of the sum of two covalent radii, or 0.3 Å with H.", "binding": "1 of its O is bonded to 1 Ti of the surface; 1 of its C is bonded to 1 Ti of the surface. It accepts 1 hydrogen bond. Within the slab 3 Ti–N bonds opened.", "bonds_to_the_surface": {"adsorbate O (which had bonds to 1 C) to surface Ti (which had 3 N and 3 O among its neighbours)": {"ang": [1.9], "bond_index_ICOBI": [0.77]}, "adsorbate C (which had bonds to 2 C and 1 O) to surface Ti (which had 3 N and 3 O among its neighbours)": {"ang": [2.07], "bond_index_ICOBI": [0.65]}}, "hydrogen_bonds_ang": [{"surface O–H···O": 1.94}], "height_of_its_lowest_F_over_the_outermost_O_ang": 2.4, "its_most_changed_bonds_free_and_adsorbed_ang": {"C–O": [[1.233, 1.389], [1.307, 1.362]], "C–C": [[1.541, 1.501], [1.428, 1.458], [1.363, 1.342], [1.518, 1.499]], "C–F": [[1.324, 1.358], [1.338, 1.351], [1.337, 1.344], [1.345, 1.351]]}, "angles_free_and_adsorbed_deg": {"at its bonded C": [[116.8, 118.9, 124.3], [113.6, 116.5, 119.2]]}, "largest_move_in_the_slab_but_for_H_ang": {"Ti": 1.78}, "shortest_distance_to_its_periodic_images_ang": 3.41}, "parts_of_the_energy_eV": {"straining_the_slab": 2.93, "straining_the_adsorbate": 1.3, "between_its_periodic_images_without_the_slab": -0.03, "joining_the_two_in_those_shapes": -5.53}, "rVV10's_term_within_the_whole_eV": -0.45, "bader_charges_e": {"net_on_the_adsorbate's_atoms": -1.01, "at_its_closest_bonds_before_and_after": {"adsorbate O (which had bonds to 1 C)": [-1.15, -1.1], "adsorbate C (which had bonds to 2 C and 1 O)": [1.0, 0.34], "surface Ti (which had 3 N and 3 O among its neighbours)": [1.99, 2.1]}}, "dipole_of_the_free_adsorbate_debye": 0.79, "work_function_clean_and_covered_eV": [3.53, 5.04], "d_band_centre_of_the_clean_site_from_the_fermi_level_eV": {"Ti": 0.76}, "other_relaxed_structures": [{"binding": "No atom of it is within bonding distance of the surface. It accepts 2 hydrogen bonds.", "energy_from_the_same_zero_eV": -1.08}], "structure": {"about": "In Å, from the slab's nearest atom, with z along the outward normal.", "cell_ang": [[10.347, 0.0, 0.0], [-5.174, 8.961, 0.0], [0.0, 0.0, 31.0]], "adsorbate": ["O 0.60 0.56 1.71", "C -0.70 0.12 1.94", "C -1.73 1.09 2.30", "C -1.59 2.42 2.21", "O -0.46 3.09 1.84", "C -2.68 3.38 2.56", "F -2.50 3.93 3.78", "F -3.89 2.79 2.57", "F -2.74 4.40 1.68", "C -0.76 -1.21 2.64", "F -1.99 -1.75 2.52", "F 0.13 -2.07 2.10", "F -0.48 -1.16 3.96", "H -2.68 0.71 2.65", "H 0.25 2.42 1.74"], "nearest_atoms_of_the_slab": ["Ti 0.00 0.00 0.00", "H -0.69 4.22 0.29", "H 2.53 -0.05 0.32", "H -3.31 -0.02 0.31", "O 1.99 -0.07 -0.49", "O -0.77 1.49 -0.70", "O -0.73 4.40 -0.67", "O -0.76 -1.59 -0.66", "O -3.32 2.91 -0.80", "O -3.32 5.92 -0.78", "O 1.85 2.92 -0.77", "H -0.69 -4.51 0.30", "Ti -2.55 4.43 -1.74", "O -3.32 -0.05 -0.66", "Ti 0.18 2.85 -1.85", "O -3.32 -3.04 -0.79", "O -0.73 -4.54 -0.67", "N 1.02 1.45 -3.00", "N -1.66 -0.06 -3.01", "N 1.02 -1.58 -3.00"]}}, "as_the_other_functionals_relaxed_it": {"rev-vdW-DF2": {"lattice_longer_by_percent": 0.1, "bond_from_its_O_to_Ti_ang": 1.91}, "vdW-DF2": {"lattice_longer_by_percent": 2.5, "bond_from_its_O_to_Ti_ang": 1.93}}, "orbital_levels_from_the_vacuum_eV": {"about": "An empty level within 1.2 eV of the vacuum is left out.", "r²SCAN+rVV10": {"free_adsorbate": {"highest_filled": -7.6, "lowest_empty": -3.84}}}, "runs_below": "They are those on the slab with its adsorbate, and any that ran out of memory. The references' had like inputs, and are left out with their warnings. The first steps were stopped after six on purpose, which the DFT code can call a failure.", "run_times": ["relaxations with a learned potential, and not DFT (127 atoms): 53 s on one shared H100.", "search for poses with the learned potential PET-MAD-S 1.6.0 and D3 (127 atoms): 1,149 s on 16 vCPUs (Intel Xeon).", "r²SCAN+rVV10 first steps from several poses in the DFT code, 3 runs (127 atoms): 346 to 998 s each on 8 vCPUs (AMD EPYC).", "r²SCAN+rVV10 relaxation, 3 runs (127 atoms): 152 to 290 s each on 8 vCPUs (AMD EPYC).", "run in the DFT code that needed more memory, 2 runs: 444 to 608 s each on 8 vCPUs (AMD EPYC).", "r²SCAN+rVV10 single point (127 atoms): 376 s on 16 vCPUs (AMD EPYC).", "r²SCAN+rVV10 single point, 2 runs (127 atoms): 506 to 555 s each on 8 vCPUs (AMD EPYC).", "rev-vdW-DF2 relaxation (127 atoms): 191 s on 8 vCPUs (AMD EPYC).", "rev-vdW-DF2 single point (127 atoms): 132 s on 8 vCPUs (AMD EPYC).", "vdW-DF2 relaxation (127 atoms): 514 s on 8 vCPUs (AMD EPYC).", "vdW-DF2 single point (127 atoms): 71 s on 16 vCPUs (AMD EPYC)."]}